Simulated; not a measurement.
{"series": "MoOCl3* → MoOCl2* + Cl* on Mo(110)", "what_changes": "the layer that covers the face", "about": "These values are gathered from the members' own records, and the series may have further members that aren't given here. A pair of members is compared in the methods that have both. The methods disagree on it if two put it in opposite orders, each by more than any stated margin, and it's otherwise too close to tell if one is within that margin. Signs are counted likewise. A percentage is null where the mean size is within the margin. Agreement between methods doesn't show that they're right.", "quantities": [{"quantity": "the top above the free molecule, in eV", "methods_and_checks": ["Plane-wave PAW DFT. rev-vdW-DF2 made the structures and vibrations, from starts that learned potentials proposed, and r²SCAN+rVV10, optB88-vdW and RPBE are single points on those structures. optB88-vdW is close kin to rev-vdW-DF2, so their agreement shows little. RPBE has no dispersion, so it binds large fragments too weakly, to the slab and to each other. A star marks what is adsorbed. Energies are electronic, with no zero-point energy unless they say so. PET-MAD ran with D3 dispersion. A covered cell keeps its whole layer, and no barrier to getting through that is counted. Against 15 barriers of small molecules on Ru, Rh, Ir and NiAl, derived from measurements (three are those of functionals that match molecular beams, one of them RPBE), the mean absolute error was 0.41 eV (46% of the mean size) in rev-vdW-DF2, 0.50 (55%) in r²SCAN+rVV10, 0.35 (39%) in optB88-vdW and 0.16 (18%) in RPBE. On average rev-vdW-DF2 put the 7 from the gas 0.56 eV (77%) too low, the 5 splittings on the surface 0.29 eV (31%) too low and the 3 recombinations 0.28 eV (22%) too high. In rev-vdW-DF2, 29 differences between them of over 0.2 eV (0.87 on average) were 58% off, and 86% had the right sign. So rev-vdW-DF2 missed our pass mark (0.2 eV and 25%, with differences under 50% off and 85% right in sign). RPBE met it. Trends between faces are barely tested. No measured case had a halogen, a precursor or a large ligand, or was on Mo or a silicide. That check is of clean faces. Among spectators only two values were checked, water's binding among O on Ru and CO's barrier to burning among O on Rh (with 0.44 of a layer, against the measured 0.5), and the mean absolute error was 0.18 eV (20% of the mean size) in rev-vdW-DF2, 0.33 (37%) in r²SCAN+rVV10, 0.18 (21%) in optB88-vdW and 0.27 (30%) in RPBE. These are too few for a pass."], "members": [{"member": "none", "rev-vdW-DF2": -5.16, "r²SCAN+rVV10": -5.58, "optB88-vdW": -5.1, "RPBE": -3.01}, {"member": "C2H5*, 4 in the cell, or 3.6 a nm²", "note": "Its own record lists doubts. ", "rev-vdW-DF2": -4.29, "r²SCAN+rVV10": -4.57, "optB88-vdW": -4.39, "RPBE": -1.85}, {"member": "CH3*, 8 in the cell, or 7.1 a nm²", "note": "The Mo–Cl distance is already 3.24 Å in the minimum before this saddle, which is past what counts as a bond. Its own record lists doubts. ", "r²SCAN+rVV10": -1.99, "optB88-vdW": -1.57, "RPBE": 1.19}, {"member": "Cl*, 9 in the cell, or 8.0 a nm²", "note": "Its own record lists doubts.", "rev-vdW-DF2": -0.08, "r²SCAN+rVV10": -0.16, "optB88-vdW": 0.05, "RPBE": 2.43}, {"member": "CO*, 12 in the cell, or 10.7 a nm²", "note": "Its own record lists doubts.", "rev-vdW-DF2": -1.13, "r²SCAN+rVV10": -1.62, "optB88-vdW": -0.73, "RPBE": 2.67}, {"member": "H*, 12 in the cell, or 10.7 a nm²", "note": "Its own record lists doubts.", "rev-vdW-DF2": -4.08, "r²SCAN+rVV10": -4.4, "optB88-vdW": -4.0, "RPBE": -1.92}, {"member": "NH*, 12 in the cell, or 10.7 a nm²", "note": "Its own record lists doubts. ", "rev-vdW-DF2": -2.55, "r²SCAN+rVV10": -2.8, "optB88-vdW": -2.48, "RPBE": -0.19}, {"member": "O*, 12 in the cell, or 10.7 a nm²", "note": "Its own record lists doubts. ", "rev-vdW-DF2": -2.78, "r²SCAN+rVV10": -3.06, "optB88-vdW": -2.69, "RPBE": -0.6}, {"member": "Si*, 12 in the cell, or 10.7 a nm²", "note": "Its own record lists doubts.", "rev-vdW-DF2": -2.14, "r²SCAN+rVV10": -2.47, "optB88-vdW": -2.13, "RPBE": -0.75}, {"member": "Al*, 16 in the cell, or 14.3 a nm²", "note": "Its own record lists doubts.", "rev-vdW-DF2": -3.33, "r²SCAN+rVV10": -3.85, "optB88-vdW": -3.43, "RPBE": -1.84}, {"member": "Zn*, 16 in the cell, or 14.3 a nm²", "note": "Its own record lists doubts.", "rev-vdW-DF2": -1.56, "r²SCAN+rVV10": -1.91, "optB88-vdW": -1.66, "RPBE": -0.13}, {"member": "B*, 26 in the cell, or 23.2 a nm²", "note": "Its own record lists doubts.", "rev-vdW-DF2": -3.15, "r²SCAN+rVV10": -3.14, "optB88-vdW": -2.95, "RPBE": -1.37}]}]}